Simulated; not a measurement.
{"formula": "Tl3O(OH)", "space_group": "C2/m", "property": "effective masses", "method": {"name": "r²SCAN+rVV10 without spin–orbit coupling or phonons, as the bare bands' conductivity masses, averaged over each edge's carriers at 300 K", "program": "The DFT code and BoltzTraP2 26.3.1", "known_error": "In our tests against HSE06 with spin–orbit coupling, r²SCAN's mean masses were 8% off for the electrons of 12 semiconductors and 13% off for the holes of nine, which were mostly too light."}, "notes": ["A carrier's mass is the harmonic mean over directions.", "The distance to the next band is the least at one k-point, among the states within 0.1 eV of the edge.", "Spin–orbit coupling on its heavy atoms can change the masses markedly.", "Coordinates of k are in the reciprocal axes of the conventional cell."], "caution": "The crystal's structure or ground state is in some doubt; see the notes after the results.", "structure": {"cell": {"a": 21.608, "b": 3.536, "c": 6.962, "beta": 111.46}, "sites": [["Tl", "4i", 0.071, 0, 0.1862], ["Tl", "4i", 0.2347, 0, 0.2289], ["Tl", "4i", 0.4252, 0, 0.2836], ["O", "4i", 0.197, 0, 0.5378], ["O", "4i", 0.4613, 0, 0.6466], ["H", "4i", 0.1577, 0, 0.5729]], "relaxed_in": "r²SCAN+rVV10", "starting_structure": "a calculated one from the Alexandria database"}, "values": {"electron_mass_mₑ": 0.81, "electron_masses_by_direction_mₑ": {"along b": 0.33, "at 11° from the normal to the ab plane": 2.1, "at 11° from a": 4.0}, "electron_density_of_states_mass_mₑ": 2.3, "effective_density_of_conduction_states_at_300_K_per_cm3": 8.5e+19, "conduction_bottom_at": "near k = (0.9, 0.48, −0.5)", "distance_to_the_next_conduction_band_eV": 0.51, "hole_mass_mₑ": 1.3, "hole_masses_by_direction_mₑ": {"at 9° from c": 0.61, "along b": 2.1, "at 9° from the normal to the bc plane": 5.0}, "hole_density_of_states_mass_mₑ": 3.9, "effective_density_of_valence_states_at_300_K_per_cm3": 2e+20, "valence_top_at": "near k = (0, 0.33, 0)", "distance_to_the_next_valence_band_eV": 0.38}, "ground_state": {"method": "r²SCAN+rVV10", "program": "dft", "energy_above_hull_meV_per_atom": 62, "magnetic_order": "none"}, "notes_on_the_results": {"notes": ["The remaining notes are on the crystal's structure and ground state.", "At its size, the gap in r²SCAN+rVV10 is typically 20 to 40% too narrow, by our tests, and can be under half the real one."]}, "run_times": {"this_property": ["r²SCAN+rVV10 single point with band energies, 6 runs (12 atoms, 120 k-points): from 10 s (bands at 64 k-points) to 21 s (bands at 270 k-points) on 16 vCPUs (Intel Xeon), summing to 94 s.", "r²SCAN+rVV10 single point with band energies (12 atoms, 120 k-points, bands at 2 k-points): 25 s on 4 vCPUs (Intel Xeon).", "BoltzTraP2, band interpolation and Boltzmann transport (12 atoms, 4 bands, 681 irreducible k-points): 25 s on 4 vCPUs (Intel Xeon).", "Together these used 28 vCPU-minutes."]}}